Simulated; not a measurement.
{"film": "amorphous Ga–Zn oxide (Ga:Zn = 1:2)", "defect": "one added H", "series": "Added H atoms in amorphous Ga–Zn oxide (Ga:Zn = 1:2), from site to site", "method": "Plane-wave PAW DFT in our DFT code, at the one k-point (¼, ¼, ¼) and at the film's own fixed lattice. r²SCAN found the structures, with the middle of a smooth cutoff at 330 eV in the searches and then at 540 eV. HSE06, DD-PBE0 and HISS are single points at those structures, at 510 eV. DD-PBE0 has 1/ε∞ = 0.302 of exact exchange, by the film's calculated ε∞, and HISS is a double range-separated hybrid. An even number of electrons was relaxed without spin, and then tested for a lower magnetic state in r²SCAN, but in the hybrids only at saddles with a narrow gap. \"HSE06, relaxed\" is no single point, but has each structure converged again in HSE06. At each charge DFT relaxed starting structures about the site, and for a full shell that stayed there a learned potential proposed more. The lowest form at the site was taken, which needn't be the lowest in the cell. Where hops were searched, it then settled, step by step, into any lower minimum that it reaches with its electrons kept, either over less than 0.2 eV or, if that minimum is no hop away, by a way no higher than its lowest hop. Values are for the settled form unless they say otherwise. H was searched throughout one sphere, of radius 3.5 Å about an O, so its forms lie at different places. At +1 it's a hydroxyl. At −1 it was searched as H⁻ on metal, and separately as a hydroxyl beside two electrons that metals trap within 4.2 Å of the H, and a level takes the lower of those in each method unless it says otherwise. That second search mostly began by drawing two metals together as the O between them made way. It had no learned potential, hops or settling, so how fast its form arises is unknown, and charge 0 wasn't started from it. A hop moves an O or H by over 1.5 Å to another site, or changes what an H is bonded to. It keeps any trapped electrons at every minimum and saddle on its way, and in r²SCAN has a barrier back of at least 0.15 eV. Its barrier is r²SCAN's highest saddle over the start, with no zero-point energy or correction for images. Where it has several, those within 0.1 eV of that one were tested too, and some lower ones, as where its prefactor is large. Its rate adds the waiting time over any of them that lengthens the wait by a quarter or more in some method. An untested one may still be the slowest. A rate is along that one way, and counts no time in any minimum but the start. A hop's end may fall further. A single hop may be undone, so these aren't the activation energies of diffusion. Climbing-image nudged elastic bands (NEBs) ran towards the likeliest neighbouring minima. A saddle was sought at each hump, and any that converged was relaxed down both sides, until saddles, or NEBs with no hump, joined the two ends, or a few rounds had run. The lowest hops found are given, with each sort of end in turn. Rates are from harmonic transition-state theory with quantum modes and no thermal expansion, times Skodje and Truhlar's tunnelling factor for a parabolic barrier. A prefactor is one saddle's rate divided by exp(−barrier/kT), so it includes the zero-point energy, which the barrier leaves out. Every method's rate has r²SCAN's prefactor, in which any other mode within 15 cm⁻¹ of zero counts as 15. The modes are the whole cell's, at the lower cutoff. Structures and charges are r²SCAN's. In, Ga and Zn count as bonded to O within 2.65, 2.35 and 2.5 Å, and to H within 2.45, 2.2 and 2.25. A bond to O is broken or made if it passes that by 0.15 Å on both sides. Coordinates are in Å from the O, the vacant site, the H or the middle of two H.", "film's_making": "The film is modelled by 7 cubic, periodic and stoichiometric cells of 156 atoms, with no surface and no hydrogen of their own. A learned potential cooled each from a melt, at 30 K/ps from 1,900 to 700 K, at no pressure. Most compositions were cooled more slowly, but those like this one then tend to crystallise. 1 more of this film's cells was dropped for beginning to crystallise. r²SCAN relaxed the cells to zero pressure, though a cube keeps a shear stress of about 1 GPa, and aged them: it put a vacancy (neutral, and +2) or a proton at each O, or a hydride beside each metal atom, relaxed, undid that and relaxed again, and kept any form that was over 0.04 eV lower with no O–O or metal–metal bond. A wider search can still find lower ones. A sputtered or ALD film isn't made so, and its structure may differ.", "known_errors": "At 34 sites r²SCAN's search was repeated with twice the effort and another seed. Of their 50 lowest barriers, 37 stayed within 0.05 eV. The rest moved by a median of 24%, and three several-fold, mostly as the defect began in another form. At the full cutoff and with opposite finite differences, 12 hops' r²SCAN prefactors moved by 0.08 of a decade (root mean square; 20%), but the harmonic approximation itself wasn't tested. Converged again in cells eight times as large, in r²SCAN at the lower cutoff, 61 barriers moved by 0.10 eV (root mean square; 12% of their mean), and most where the defect rearranges the film widely. Nine more had saddles whose filled level lay over r²SCAN's conduction edge or within 0.3 eV of it, and at least four of those ionised. Even with their electrons kept at the defect, the nine fell by 25% on average (17% in HSE06 at those structures), and two by over 75%. At the same structures, 31 r²SCAN barriers differed in VASP by 0.05 eV (root mean square; 6%). Against the RPA at the same structures, 36 barriers of defects with H were on average 12% lower in r²SCAN, and 7 to 8% in HSE06 and DD-PBE0, while HISS's scattered by 12%. For 24 of bare vacancies, the root mean square difference was 5% in HSE06 and DD-PBE0, 10% in r²SCAN and 14% in HISS. ", "lab_check": "We found no measurement of single hops in a film, or of H⁻'s, so only H⁺'s long-range diffusion was tested. For H⁺ in crystalline In₂O₃, HSE06's diffusivity at 450 °C was 6 times the measured one, within our bar of 30 times, but its activation energy was 44% (0.21 eV) too high, which misses our bar of 25%. In amorphous InGaZnO₄, HSE06's diffusivity (a geometric mean of eight cells) was off from four measured ones by a factor of 12 (from the logarithms' root mean square), within the bar of 30, being about 12 times too low at 100 °C and 19 times too high at 400. Its activation energy was 54% (0.44 eV) over the slope through those four, which misses the bar of 25%, and the other methods' were 46 to 68% over. The search was widened after the first comparison, in which HSE06 had a factor of 14 and 61%. The four are from one study, by way of a later paper's figure, of films rich in H whose ratio we took to be 1:1:1, and don't lie on one line: deuterium's slope up to 200 °C is 0.89 eV, and H's from 300 °C is 1.29. In crystalline ZnO, where we set no bar as measured slopes disagree, HSE06's diffusivity at 300 °C was about 85 times two measured ones, which traps may lower. Models of films' anneals and transistors' drift that were built on like calculations have missed their tests against measurements.", "cell": {"atoms": "Ga24 Zn48 O84", "side_Å": 12.61, "film's_density_g/cm³": 5.14}, "site": "cell 3, site 128, an O that was chosen at random, apart from its cell's others", "charges": [{"charge": "+1", "start": {"hydrogen_is": "a hydroxyl", "hydrogen": [{"nearest_O_Å": 0.974, "next_O_Å": 2.22, "between_those_O_Å": 3.03, "nearest_O's_metals": "Ga at 1.87 Å (4 O), Zn at 2.08 Å (4 O), Zn at 2.20 Å (4 O)", "Bader_charge_e": 0.62}]}, "search": "21 relaxations at neighbouring places, 23 NEBs and 33 saddles", "hops": [{"hop": "the proton moves to another O", "saddles_on_the_way": 1, "H_moves_Å": [1.0], "film's_change": {"furthest_move": "O by 0.24 Å"}, "saddle": {"its_unstable_mode_moves_most": "H", "hydrogen": [{"nearest_O_Å": 1.22, "next_O_Å": 1.25, "between_those_O_Å": 2.46, "nearest_O's_metals": "Ga at 1.85 Å (4 O), Zn at 2.03 Å (4 O), Zn at 2.12 Å (4 O)", "Bader_charge_e": 0.63}], "atoms_within_3.5_Å_of_the_moving_H_xyz": "H 0.00 0.00 0.00; O -1.05 0.61 -0.08; O 1.18 -0.41 0.01; Zn -0.75 0.75 -2.17; Zn 1.80 0.48 1.69; Zn -0.70 2.34 0.92; Ga 2.11 0.32 -1.52; O -0.74 -1.19 -2.36; Zn 1.29 -2.30 0.92; O 0.71 1.94 2.06; Ga -2.89 0.44 -0.01; O 1.01 1.54 -2.27; O 1.47 -1.27 2.74; Ga 0.79 -2.16 -2.46", "imaginary_wavenumber_cm⁻¹": 945}, "end": {"hydrogen_is": "a hydroxyl", "hydrogen": [{"nearest_O_Å": 1.005, "next_O_Å": 1.73, "between_those_O_Å": 2.71, "nearest_O's_metals": "Ga at 1.97 Å (4 O), Zn at 2.03 Å (4 O), Zn at 2.21 Å (5 O)", "Bader_charge_e": 0.63}]}, "end_over_the_start_eV": {"r²SCAN": 0.1, "HSE06": 0.08, "DD-PBE0": 0.1, "HISS": 0.14, "HSE06, relaxed": 0.09}, "barrier_eV": {"r²SCAN": 0.26, "HSE06": 0.27, "DD-PBE0": 0.3, "HISS": 0.38, "HSE06, relaxed": 0.27}, "barrier's_range_across_methods": {"eV": 0.11, "percent_of_their_mean": 38}, "zero-point_change_eV": -0.13, "rates": {"100 °C": {"prefactor_THz": 260.0, "log10_of_the_rate_per_second": {"r²SCAN": 10.9, "HSE06": 10.8, "DD-PBE0": 10.3, "HISS": 9.4, "HSE06, relaxed": 10.7}, "range_in_decades": 1.5, "H's_rate_over_D's": 3.5}, "250 °C": {"prefactor_THz": 80.0, "log10_of_the_rate_per_second": {"r²SCAN": 11.4, "HSE06": 11.3, "DD-PBE0": 11.0, "HISS": 10.3, "HSE06, relaxed": 11.3}, "range_in_decades": 1.1, "H's_rate_over_D's": 2.6}, "400 °C": {"prefactor_THz": 43.0, "log10_of_the_rate_per_second": {"r²SCAN": 11.7, "HSE06": 11.6, "DD-PBE0": 11.4, "HISS": 10.8, "HSE06, relaxed": 11.6}, "range_in_decades": 0.8, "H's_rate_over_D's": 2.2}}}, {"hop": "the proton moves to another O", "saddles_on_the_way": 1, "H_moves_Å": [1.56], "film's_change": {"furthest_move": "Zn by 0.81 Å", "move_over_0.5_Å": "1 Zn", "bonds_broken": "1 Zn–O", "bonds_made": "2 Zn–O"}, "saddle": {"its_unstable_mode_moves_most": "H", "hydrogen": [{"nearest_O_Å": 1.212, "next_O_Å": 1.27, "between_those_O_Å": 2.41, "nearest_O's_metals": "Ga at 1.84 Å (4 O), Zn at 2.06 Å (4 O), Zn at 2.12 Å (4 O)", "Bader_charge_e": 0.62}], "atoms_within_3.5_Å_of_the_moving_H_xyz": "H 0.00 0.00 0.00; O -0.33 0.97 0.65; O 0.16 -0.62 -1.09; Zn 0.19 1.53 -1.33; Ga -2.16 0.97 0.79; Zn -1.69 -1.56 -1.30; O -2.71 -0.03 -0.60; Ga 1.66 -1.65 -1.54; O 2.72 -0.11 0.85; O 2.02 2.02 -1.33; Zn 0.16 2.68 1.70; Ga 3.16 0.73 -0.71; Zn 2.33 -1.82 1.74; O 2.05 -2.80 -0.12; O -1.34 2.42 -2.12", "imaginary_wavenumber_cm⁻¹": 1079}, "end": {"hydrogen_is": "a hydroxyl", "hydrogen": [{"nearest_O_Å": 0.982, "next_O_Å": 1.91, "between_those_O_Å": 2.79, "nearest_O's_metals": "Ga at 1.87 Å (4 O), Zn at 2.11 Å (5 O)", "Bader_charge_e": 0.61}]}, "end_over_the_start_eV": {"r²SCAN": 0.08, "HSE06": 0.05, "DD-PBE0": 0.04, "HISS": 0.04, "HSE06, relaxed": 0.03}, "barrier_eV": {"r²SCAN": 0.52, "HSE06": 0.54, "DD-PBE0": 0.57, "HISS": 0.65, "HSE06, relaxed": 0.54}, "barrier's_range_across_methods": {"eV": 0.13, "percent_of_their_mean": 23}, "zero-point_change_eV": -0.13, "rates": {"100 °C": {"prefactor_THz": 430.0, "log10_of_the_rate_per_second": {"r²SCAN": 7.6, "HSE06": 7.4, "DD-PBE0": 7.0, "HISS": 5.8, "HSE06, relaxed": 7.3}, "range_in_decades": 1.8, "H's_rate_over_D's": 5.6}, "250 °C": {"prefactor_THz": 98.0, "log10_of_the_rate_per_second": {"r²SCAN": 9.0, "HSE06": 8.8, "DD-PBE0": 8.5, "HISS": 7.7, "HSE06, relaxed": 8.8}, "range_in_decades": 1.2, "H's_rate_over_D's": 3.2}, "400 °C": {"prefactor_THz": 48.0, "log10_of_the_rate_per_second": {"r²SCAN": 9.8, "HSE06": 9.7, "DD-PBE0": 9.4, "HISS": 8.8, "HSE06, relaxed": 9.6}, "range_in_decades": 1.0, "H's_rate_over_D's": 2.5}}}, {"hop": "the proton moves to another O", "saddles_on_the_way": 1, "H_moves_Å": [1.99], "film's_change": {"furthest_move": "O by 0.52 Å", "move_over_0.5_Å": "1 O"}, "saddle": {"its_unstable_mode_moves_most": "H", "hydrogen": [{"nearest_O_Å": 1.208, "next_O_Å": 1.27, "between_those_O_Å": 2.39, "nearest_O's_metals": "Zn at 1.93 Å (4 O), Zn at 1.96 Å (4 O), Zn at 1.98 Å (4 O)", "Bader_charge_e": 0.62}], "atoms_within_3.5_Å_of_the_moving_H_xyz": "H 0.00 0.00 0.00; O 0.70 0.62 0.77; O -0.75 -0.03 -1.02; Zn -0.36 1.88 -0.29; Zn 2.35 -0.33 0.44; Ga -2.56 -0.22 -1.10; O 2.39 -1.38 -1.15; Zn 0.75 1.22 2.65; Zn -0.22 -0.04 -3.03; O -1.89 2.45 0.82; O 1.98 -1.98 1.63; O -1.14 -2.39 1.95; O -0.17 2.83 -1.88; O -3.35 -0.83 0.41", "imaginary_wavenumber_cm⁻¹": 1091}, "end": {"hydrogen_is": "a hydroxyl", "hydrogen": [{"nearest_O_Å": 0.975, "next_O_Å": 2.16, "between_those_O_Å": 2.71, "nearest_O's_metals": "Zn at 1.99 Å (4 O), Zn at 2.00 Å (4 O), Zn at 2.01 Å (4 O)", "Bader_charge_e": 0.59}]}, "end_over_the_start_eV": {"r²SCAN": 0.44, "HSE06": 0.44, "DD-PBE0": 0.42, "HISS": 0.42, "HSE06, relaxed": 0.44}, "barrier_eV": {"r²SCAN": 0.73, "HSE06": 0.74, "DD-PBE0": 0.76, "HISS": 0.82, "HSE06, relaxed": 0.75}, "barrier's_range_across_methods": {"eV": 0.09, "percent_of_their_mean": 12}, "zero-point_change_eV": -0.12, "rates": {"100 °C": {"prefactor_THz": 350.0, "log10_of_the_rate_per_second": {"r²SCAN": 4.7, "HSE06": 4.5, "DD-PBE0": 4.3, "HISS": 3.5, "HSE06, relaxed": 4.5}, "range_in_decades": 1.2, "H's_rate_over_D's": 5.3}, "250 °C": {"prefactor_THz": 88.0, "log10_of_the_rate_per_second": {"r²SCAN": 6.9, "HSE06": 6.8, "DD-PBE0": 6.6, "HISS": 6.0, "HSE06, relaxed": 6.8}, "range_in_decades": 0.9, "H's_rate_over_D's": 3.2}, "400 °C": {"prefactor_THz": 44.0, "log10_of_the_rate_per_second": {"r²SCAN": 8.2, "HSE06": 8.1, "DD-PBE0": 7.9, "HISS": 7.5, "HSE06, relaxed": 8.1}, "range_in_decades": 0.7, "H's_rate_over_D's": 2.5}}}]}, {"charge": "−1", "start": {"hydrogen_is": "H on metal", "hydrogen": [{"nearest_O_Å": 2.396, "its_metals": "Zn at 1.60 Å (4 O), Zn at 1.97 Å (4 O)", "Bader_charge_e": -0.46}]}, "search": "22 relaxations at neighbouring places, 15 NEBs and 21 saddles", "ionising": "It can give electrons to the conduction band, as it becomes a hydroxyl. In r²SCAN the lowest such way found has its top 1.68 eV over the start. That is only an upper bound, and has no rate, since the band lies well over its true edge at this k-point.", "hops": [{"hop": "H moves among the metals", "saddles_on_the_way": 1, "H_moves_Å": [1.74], "film's_change": {"furthest_move": "O by 1.57 Å", "move_over_0.5_Å": "5 O and 1 Zn", "bonds_broken": "2 Zn–O", "bonds_made": "2 Ga–O and 3 Zn–O"}, "saddle": {"its_unstable_mode_moves_most": "H", "hydrogen": [{"nearest_O_Å": 2.518, "its_metals": "Zn at 1.65 Å (3 O), Zn at 1.67 Å (3 O)", "Bader_charge_e": -0.44}], "atoms_within_3.5_Å_of_the_moving_H_xyz": "H 0.00 0.00 0.00; Zn 0.51 -1.50 -0.46; Zn 0.48 1.60 -0.04; Ga -2.03 0.34 1.43; O -1.07 1.95 1.18; Zn -1.38 0.05 -2.14; O -1.21 -1.26 1.86; O 2.44 -0.98 -0.37; O -2.66 0.28 -0.30; O 0.56 0.21 -2.67; O -0.83 -1.98 -1.89; O 2.17 1.64 0.97; Ga 2.92 -0.07 1.15; O -1.45 2.07 -2.04; Zn 0.41 -1.72 2.74; Zn 2.41 -0.16 -2.26; O 1.29 2.96 -1.24; O 2.14 -0.87 2.59", "imaginary_wavenumber_cm⁻¹": 58}, "end": {"hydrogen_is": "H on metal", "hydrogen": [{"nearest_O_Å": 2.592, "its_metals": "Zn at 1.66 Å (3 O), Zn at 1.79 Å (4 O), Zn at 2.14 Å (4 O)", "Bader_charge_e": -0.46}]}, "end_over_the_start_eV": {"r²SCAN": 0.22, "HSE06": 0.32, "DD-PBE0": 0.36, "HISS": 0.45, "HSE06, relaxed": 0.32}, "barrier_eV": {"r²SCAN": 0.38, "HSE06": 0.4, "DD-PBE0": 0.39, "HSE06, relaxed": 0.4}, "barrier's_range_across_methods": {"eV": 0.06, "percent_of_their_mean": 17}, "zero-point_change_eV": 0.01, "rates": {"100 °C": {"prefactor_THz": 7.4, "log10_of_the_rate_per_second": {"r²SCAN": 7.7, "HSE06": 7.4, "DD-PBE0": 7.6, "HISS": 8.3, "HSE06, relaxed": 7.4}, "range_in_decades": 0.9, "H's_rate_over_D's": 0.9}, "250 °C": {"prefactor_THz": 9.0, "log10_of_the_rate_per_second": {"r²SCAN": 9.3, "HSE06": 9.1, "DD-PBE0": 9.2, "HISS": 9.7, "HSE06, relaxed": 9.1}, "range_in_decades": 0.6, "H's_rate_over_D's": 1.0}, "400 °C": {"prefactor_THz": 9.9, "log10_of_the_rate_per_second": {"r²SCAN": 10.2, "HSE06": 10.0, "DD-PBE0": 10.1, "HISS": 10.4, "HSE06, relaxed": 10.0}, "range_in_decades": 0.5, "H's_rate_over_D's": 1.0}}, "notes": ["In DD-PBE0 and HISS there is little or no barrier back, so the end wouldn't last."]}, {"hop": "from H on metal to a hydroxyl", "saddles_on_the_way": 1, "H_moves_Å": [1.97], "film's_change": {"furthest_move": "Zn by 0.55 Å", "move_over_0.5_Å": "1 Zn", "bonds_broken": "2 Zn–O"}, "saddle": {"its_unstable_mode_moves_most": "H", "hydrogen": [{"nearest_O_Å": 1.368, "next_O_Å": 2.44, "between_those_O_Å": 2.93, "nearest_O's_metals": "Ga at 1.84 Å (4 O), Zn at 2.02 Å (5 O), Zn at 2.05 Å (5 O)", "its_metals": "Zn at 1.63 Å (2 O), Zn at 1.91 Å (3 O)", "Bader_charge_e": 0.0}], "atoms_within_3.5_Å_of_the_moving_H_xyz": "H 0.00 0.00 0.00; O 1.23 0.13 -0.59; Zn -1.23 -0.64 -0.86; Zn -0.91 -0.45 1.62; Ga 1.69 1.11 0.90; O 0.75 0.42 2.28; O -0.20 -2.32 -0.97; O -0.89 1.48 -2.16; Zn -0.82 2.63 -0.55; Zn 0.98 0.93 -2.47; Zn 1.97 -1.60 -1.32; O 0.83 2.74 0.51; Zn 0.53 -3.27 0.53; O -2.84 -0.10 1.82; O 1.00 -1.00 -3.07; O -1.58 -2.46 1.74; O -2.30 -0.92 -2.41", "imaginary_wavenumber_cm⁻¹": 1157}, "end": {"hydrogen_is": "a hydroxyl", "hydrogen": [{"nearest_O_Å": 0.989, "next_O_Å": 2.25, "between_those_O_Å": 2.82, "nearest_O's_metals": "Ga at 1.89 Å (4 O), Zn at 2.08 Å (5 O), Zn at 2.15 Å (5 O)", "Bader_charge_e": 0.49}], "trapped_electrons": {"of_the_highest_filled_level": "Zn with 2 O has 22% (and gains 0.74 e), Zn with 3 O has 14% (and gains 0.33 e)", "closest_of_those_metals": "Zn–Zn at 2.43 Å, against 3.13 in the perfect film"}}, "end_over_the_start_eV": {"r²SCAN": 1.22, "HSE06": 1.28, "DD-PBE0": 1.37, "HISS": 1.57}, "barrier_eV": {"r²SCAN": 1.65, "HSE06": 1.78, "DD-PBE0": 1.87, "HISS": 2.03, "HSE06, relaxed": 1.77}, "barrier's_range_across_methods": {"eV": 0.39, "percent_of_their_mean": 21}, "zero-point_change_eV": -0.06, "rates": {"100 °C": {"prefactor_THz": 330.0, "log10_of_the_rate_per_second": {"r²SCAN": -7.7, "HSE06": -9.5, "DD-PBE0": -10.7, "HISS": -12.9, "HSE06, relaxed": -9.5}, "range_in_decades": 5.2, "H's_rate_over_D's": 2.7}, "250 °C": {"prefactor_THz": 150.0, "log10_of_the_rate_per_second": {"r²SCAN": -1.7, "HSE06": -2.9, "DD-PBE0": -3.8, "HISS": -5.4, "HSE06, relaxed": -2.9}, "range_in_decades": 3.7, "H's_rate_over_D's": 1.8}, "400 °C": {"prefactor_THz": 110.0, "log10_of_the_rate_per_second": {"r²SCAN": 1.7, "HSE06": 0.8, "DD-PBE0": 0.1, "HISS": -1.2, "HSE06, relaxed": 0.8}, "range_in_decades": 2.9, "H's_rate_over_D's": 1.6}}, "notes": ["At the end, in r²SCAN, the highest filled level lies over the conduction edge or within 0.3 eV of it, so in a larger cell the band may take its electrons.", "At the end, relaxing in HSE06 led to another structure, with a move of 0.6 Å, so that has no value."]}]}], "note_on_the_runs": "A run of rough relaxations has up to four, with the time of all and the steps of the longest.", "run_times": ["rough r²SCAN relaxations of a search, in our DFT code, 12 runs (157 atoms): 123 to 759 s each on 4 vCPUs (AMD EPYC, Intel Xeon).", "rough r²SCAN bands, with their saddles and descents, in our DFT code, 38 runs (157 atoms): 196 to 5,931 s each on 4 vCPUs (AMD EPYC, Intel Xeon).", "r²SCAN saddle search and single point, in our DFT code, 6 runs (157 atoms): 174 to 306 s each on 8 vCPUs (AMD EPYC).", "single points in HSE06, DD-PBE0, HISS, with the search for lower states, in our DFT code, 10 runs (157 atoms): 40 to 67 s each on one H100.", "HSE06 saddle search and single point, in our DFT code, 5 runs (157 atoms): 27 to 41 s each on one H100.", "r²SCAN relaxation and single point, in our DFT code, 5 runs (157 atoms): 140 to 222 s each on 8 vCPUs (AMD EPYC, Intel Xeon).", "HSE06 relaxation and single point, in our DFT code, 5 runs (157 atoms): 26 to 44 s each on one H100.", "the whole cell's rough r²SCAN force constants, by finite differences, in our DFT code, 7 runs (157 atoms): 159 to 204 s each on one H100."]}